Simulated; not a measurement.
{"formula": "TaMo2O8", "space_group": "Cm", "property": "refractive index and optical absorption", "method": {"name": "r²SCAN+U by independent particles, moved to HSE06's gap, without excitons, local fields, phonons or spin–orbit coupling", "program": "dft", "known_error": "We have no test on magnets, and in our tests on 54 other crystals with direct gaps over 1.2 eV, it missed the refractive index measured below the gap by 3% on average."}, "notes": ["In a magnet one shift for all transitions is crude, and those within an ion's own shell, which colour many such crystals, are missing.", "Spin–orbit coupling, which is left out, may change the gap and this spectrum.", "The onsets share the error of HSE06's gap. In our one test on a magnet of a 4d or 5d metal HSE06's gap was about 2 eV wider than the measured one, and in 44 magnetic insulators of 3d metals it missed by 0.7 eV on average.", "The remaining notes are on the crystal's structure and ground state.", "The gap in r²SCAN+U may be too narrow, but a U on Mo or W can also open a gap in a crystal that is really a metal.", "r²SCAN+U can choose the wrong magnetic order, or give one to a crystal that really has none.", "A U can give moments to a compound with one d electron that really has none, as it does the metal SrVO₃, and VO₂, whose ions really pair."], "caution": "Some of these results are doubtful; see the notes after them.", "values": {"refractive_index_at_long_wavelengths": 2.14, "electronic_permittivity": 4.58, "refractive_index_at_589_nm": 2.41, "refractive_index_at_589_nm_by_polarisation": {"at 26° from c": 2.3, "at 32° from a": 2.45, "along b": 2.46}, "birefringence_at_long_wavelengths": 0.051, "birefringence_at_589_nm": 0.166, "abbe_number": null, "onset_of_direct_absorption_at_1_per_μm_eV": 2.11, "onset_above_band_gap_eV": 0.23, "onset_of_direct_absorption_at_10_per_μm_eV": 2.38, "direct_absorption_at_589_nm_per_μm": 0.9, "efficiency_of_an_ideal_solar_cell_0.5_μm_thick_by_direct_absorption_percent": 17.5}, "structure": {"cell": {"a": 9.422, "b": 5.897, "c": 6.394, "beta": 96.23}, "sites": [["Ta", "2a", 0, 0, 0], ["Mo", "2a", 0.3616, 0, 0.3067], ["Mo", "2a", 0.6281, 0, 0.7107], ["O", "2a", 0.175, 0, 0.2405], ["O", "2a", 0.4055, 0, 0.5824], ["O", "2a", 0.6747, 0, 0.4629], ["O", "2a", 0.8196, 0, 0.8571], ["O", "4b", 0.0837, 0.2287, 0.8494], ["O", "4b", 0.4308, 0.2475, 0.1986]], "relaxed_in": "r²SCAN+U (U = 2.7 eV on Mo)", "starting_structure": "a calculated one from the Alexandria database"}, "ground_state": {"method": "r²SCAN+U", "program": "dft", "energy_above_hull_meV_per_atom": 44, "magnetic_order": "antiferromagnetic"}, "notes_on_the_results": {"notes": ["Every transition is moved up by 0.24 eV, which makes the least direct gap 2.03 eV, as in HSE06. The band gap in HSE06 is 1.88 eV, and without phonons nothing is absorbed between the two.", "The transition across r²SCAN+U's least direct gap is weak: its Kane energy 2|p|²/m is 0.05 eV, as a mean over polarisations. That is summed over the 2 transitions within about 0.03 eV of the lowest. The first transition at that point whose mean Kane energy is 1 eV or more lies 2.65 eV higher.", "Some polarisation reaches 1 per μm at 2.06 eV, and at 2.24 eV all of them do, a spread of 0.17 eV.", "Up to 9 eV, the mean ε₂, smoothed, has peaks of 2.0 at 2.5 eV, 6.7 at 5.3 eV and 5.1 at 6.7 eV.", "Light of 589 nm lies above the direct gap, so the index there is the real part of a complex one, which we haven't tested and which can change fast with the wavelength. The mean index doesn't rise from 656 nm to 486, where it is 2.29 and 1.98, so it has no Abbe number.", "Sunlight (AM1.5G) offers 17.5 mA/cm² above the band gap of 1.88 eV, of which a film 500 nm thick on a mirror, with no reflection at its front, absorbs 12.1. With only the radiative loss of a perfect absorber with that gap, a film's efficiency would be 17.5%.", "HSE06 can hold up moments and open a false gap in a compound of a 4d or 5d metal that is really a metal, as many ruthenates and molybdates are."]}, "run_times": {"this_property": ["HSE06 single point with band energies, 2 runs (22 atoms, 24 k-points, bands at 4 k-points, spin-polarised): 3.4 to 4.8 min each on 16 vCPUs (AMD EPYC).", "PBEsol+U single point, 2 runs (22 atoms, 8 k-points, spin-polarised): 23 to 32 s each on 4 vCPUs (Intel Xeon).", "PBEsol+U search for the lowest filling of the orbitals (22 atoms, 8 k-points, spin-polarised, light settings): 19 s on 4 vCPUs (AMD EPYC).", "r²SCAN+U single point with independent-particle optics, 2 runs (22 atoms, 120 k-points, spin-polarised): 80 s (1 k-point for the optics, 63 empty bands) and 11 min (103 empty bands) on 16 vCPUs (AMD EPYC).", "Together these used 5.6 vCPU-hours."]}}